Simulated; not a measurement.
{"formula": "MgCoF4", "space_group": "I-42m", "property": "relaxed structure and formation energy", "method": {"name": "r²SCAN+U (U = 2.3 eV on Co)", "program": "dft", "known_error": "On oxides and halides with a U in our tests, it missed measured formation enthalpies by 0.03 eV per atom and volumes by 1% on average. Its competing phases and elements may have used any of our builds. Put on one zero, their energies agreed within 0.13 meV per atom in nine of ten, but about one magnetic run in fifty ended in another state."}, "notes": ["A learned potential took the relaxation's first steps, and DFT finished it. No distortion of lower symmetry was looked for, except any that an order of spins or orbitals brings, so the crystal may be unstable against one.", "The hull is built from a list of measured and predicted phases of these elements, in the same method. Most of those were relaxed by a learned potential and then loosely by DFT, which in a few left the potential's cell as it was.", "The energies of the metals with a U, and of O₂, F₂ and Cl₂, each have a shift that is fitted to measured formation enthalpies.", "In our tests on fluorides of Cr and Co, the method favoured the metal's higher valence by about 0.2 eV per metal atom, which bears on the energy above the hull.", "A label such as F1 counts that element's sites, in the structure's order.", "The formation energy is relative to hcp Mg, Co's fitted energy and F₂'s fitted energy.", "In our tests on five chlorides and bromides, the gap in r²SCAN with a U was up to 1.5 eV too narrow. We have tested no fluoride, whose gap may be several eV too narrow.", "r²SCAN+U can choose the wrong magnetic order, or give one to a crystal that really has none."], "caution": "Some of these results are doubtful; see the notes after them.", "values": {"formation_energy_eV_per_atom": -3.025, "energy_above_hull_meV_per_atom": 81, "band_gap_eV": 4.32, "gap_is_direct": false, "least_direct_gap_eV": 4.37, "density_g_per_cm3": 4.12, "volume_Å3_per_atom": 10.69, "magnetic_order": "antiferromagnetic", "kind_of_order_is_decided_in_this_method": true, "net_moment_μB_per_formula_unit": 0.0, "dimensions_of_bonding": 3, "is_polar": false, "nearest_neighbours_Å": {"Mg–F": 1.97, "Co–F": 2.02}, "neighbours": {"Mg": "8 F (4 at 1.97 and 4 at 2.41 Å)", "Co": "6 F (2 at 2.02, 2 at 2.04 and 2 at 2.14 Å) [CoF₆ octahedron, angles 76 to 105°]", "F1": "2 Mg at 1.97 Å and 1 Co at 2.14 Å", "F2": "2 Co at 2.02 and 2.04 Å (122° apart) and 2 Mg at 2.41 Å"}, "shortest_distances_of_other_pairs_Å": {"Mg–Co": 3.42, "Mg–Mg": 3.5, "Co–Co": 3.54}, "lowest_mixture_of_other_formulas": [{"formula": "CoF2", "space_group": "P4_2/mnm", "share_of_atoms": 0.5, "formation_energy_eV_per_atom": -2.363, "structure_is_from": "the Materials Project"}, {"formula": "MgF2", "space_group": "P4_2/mnm", "share_of_atoms": 0.5, "formation_energy_eV_per_atom": -3.849, "structure_is_from": "the Materials Project"}], "energy_above_that_mixture_meV_per_atom": 81}, "structure": {"cell": {"a": 4.953, "c": 10.457}, "sites": [["Mg", "4c", 0, 0.5, 0], ["Co", "4e", 0, 0, 0.2251], ["F", "8i", 0.2243, 0.2243, 0.0856], ["F", "8i", 0.2275, 0.2275, 0.343]], "relaxed_in": "r²SCAN+U (U = 2.3 eV on Co)", "before_relaxation": {"source": "a calculated one from the Alexandria database", "space_group": "I-42m", "cell": {"a": 5.012, "c": 10.748}, "sites": [["Mg", "4c", 0, 0.5, 0], ["Co", "4e", 0, 0, 0.2208], ["F", "8i", 0.2229, 0.2229, 0.0814], ["F", "8i", 0.2259, 0.2259, 0.3382]]}}, "notes_on_the_results": {"notes": ["Through its 8 F, Mg shares edges with 4 Mg and 4 Co, and corners with 4 Co. Through its 6 F, Co shares edges with 4 Mg, and corners with 4 Mg and 4 Co (Co–F–Co 122°).", "Another structure of this formula, one from Alexandria in space group I4_1md, lies 79 meV per atom below the crystal. That structure has a formation energy of −3.105 eV per atom and 11.3 Å³ per atom, and is listed with 12 atoms in its primitive cell. On its own mesh of k-points, that structure's gap is 4.0 eV in r²SCAN+U (a full calculation may find another magnetic order, and a gap that differs by about 1 eV).", "Occupations of the d shells' natural orbitals, out of 1 for each spin, with U = 2.3 eV on Co: Co, majority 1.00 × 5 and minority 1.00 × 2, 0.08 × 2, 0.04.", "The electrons with a U may settle in several states, and this is the lowest that a search found in this cell.", "The band gap is indirect, from Γ to a point near k = (0.23, 0.23, 1). The least direct gap lies at a point near k = (0.2, 0.2, 0.35). Here k is in the reciprocal axes of the conventional cell."]}, "run_times": {"relaxation_and_ground_state": ["The learned potential PET-OMat, first guess at the structure, which DFT may not use (12 atoms): 11 s on 4 vCPUs (Intel Xeon).", "r²SCAN+U single point, 18 runs: from 6 s (12 atoms, 75 k-points, light settings) to 2.0 min (12 atoms, 288 k-points, spin-polarised) on 4 vCPUs, summing to 6.3 min.", "r²SCAN+U search for the lowest filling of the orbitals, 2 runs (12 atoms, 16 k-points, spin-polarised, light settings): 22 s to 1.9 min each on 4 vCPUs (Intel Xeon).", "r²SCAN+U relaxation (12 atoms, 75 k-points, spin-polarised, 6 steps): 22 s on 4 vCPUs (AMD EPYC).", "r²SCAN+U single point with band energies, 2 runs (12 atoms, 288 k-points, spin-polarised): 17 s (bands at 90 k-points) and 20 s (bands at 85 k-points) on 16 vCPUs.", "Together these used 47 vCPU-minutes."]}}